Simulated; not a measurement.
{"material": "amorphous Ti₆₁Si₃₉ oxide", "nominal_atomic_percent": {"O": 66.67, "Si": 13.0, "Ti": 20.33}, "how_its_cells_were_made": "The learned potential PET-MAD-S 1.6 cooled 6 melts of about 100 atoms (starting temperature 3600 to 4100 K) at 80 to 90 K/ps, with its pressure corrected to DFT's, to 45% of their starting temperature, and then to 300 K in a few ps. VASP, in r²SCAN+rVV10 without spin, then relaxed each glass's atoms and volume at 0 K. Springs kept the hot anions from pairing. So fast a quench leaves more disorder than a real glass has, and the composition may really crystallise or unmix.", "cell": "Number 6 of 6. One cell's values scatter about the glass's.", "atoms_in_the_cell": {"O": 68, "Si": 13, "Ti": 21}, "structure": {"method": "A learned potential's quench, last relaxed in r²SCAN+rVV10 by our DFT code.", "cubic_cell_side_angstrom": 10.862, "positions_angstrom": {"O": [[4.61, 9.6, 9.02], [4.45, 8.44, 6.65], [3.79, 1.34, 10.68], [5.03, 6.3, 8.03], [2.71, 8.13, 4.83], [6.46, 9.9, 6.3], [6.21, 8.04, 1.66], [2.65, 2.75, 2.82], [6.0, 1.05, 9.31], [9.07, 0.19, 7.59], [6.59, 5.57, 0.78], [9.42, 3.24, 5.15], [5.15, 7.44, 10.26], [1.95, 4.0, 8.22], [10.65, 6.77, 7.0], [5.85, 2.27, 7.11], [2.55, 6.58, 7.12], [0.7, 5.21, 0.75], [1.22, 0.58, 1.18], [8.09, 10.32, 10.31], [0.08, 7.47, 4.48], [7.65, 3.01, 8.94], [2.96, 9.66, 0.09], [7.24, 5.87, 3.1], [7.31, 0.42, 2.57], [1.86, 8.94, 7.31], [8.89, 8.34, 6.0], [8.74, 10.75, 4.8], [0.03, 4.39, 3.29], [0.71, 1.54, 7.27], [5.13, 3.75, 9.14], [3.79, 4.07, 6.39], [0.01, 1.8, 3.46], [7.1, 5.56, 9.2], [6.77, 3.15, 2.51], [9.6, 6.06, 1.74], [0.85, 6.75, 9.7], [8.94, 7.61, 0.02], [1.24, 7.46, 1.93], [5.71, 8.24, 4.31], [3.26, 1.38, 7.93], [2.28, 5.52, 3.98], [2.14, 3.28, 0.08], [3.39, 2.03, 5.28], [6.95, 4.2, 5.52], [9.73, 3.28, 1.3], [6.07, 1.65, 4.54], [4.64, 6.24, 2.8], [7.28, 8.37, 8.52], [4.65, 4.05, 0.95], [1.98, 0.09, 3.6], [5.75, 10.42, 0.52], [9.01, 5.85, 5.08], [10.13, 1.53, 9.78], [4.74, 4.0, 3.97], [10.36, 10.3, 2.62], [1.47, 10.86, 9.47], [9.46, 4.38, 9.84], [8.83, 4.68, 7.3], [3.35, 5.48, 9.82], [3.97, 8.73, 2.24], [8.45, 8.37, 2.85], [0.29, 9.07, 0.2], [4.32, 10.39, 4.81], [7.53, 1.77, 0.35], [10.29, 9.07, 8.58], [4.76, 1.37, 2.4], [1.25, 3.33, 5.32]], "Si": [[5.12, 7.76, 2.87], [6.84, 0.45, 10.6], [6.08, 2.53, 8.65], [8.52, 4.47, 5.73], [1.42, 10.2, 0.13], [10.81, 3.15, 4.34], [2.86, 8.03, 6.42], [0.68, 0.53, 2.73], [6.32, 1.66, 2.93], [5.26, 9.29, 5.45], [8.26, 4.56, 8.77], [10.43, 4.65, 1.77], [9.85, 7.11, 5.61]], "Ti": [[2.24, 2.54, 6.96], [0.67, 7.77, 8.17], [4.7, 8.96, 0.54], [3.49, 0.25, 9.34], [8.7, 8.81, 9.58], [8.28, 10.0, 6.33], [5.48, 8.08, 8.52], [5.86, 4.79, 2.46], [3.59, 0.88, 3.89], [3.54, 2.66, 1.11], [10.68, 0.5, 8.41], [1.74, 4.72, 10.01], [5.5, 5.4, 10.19], [8.64, 10.14, 3.11], [5.53, 3.08, 5.53], [7.85, 6.95, 1.84], [3.59, 5.2, 7.83], [2.93, 3.87, 4.27], [0.05, 7.19, 0.59], [9.02, 2.68, 10.6], [1.65, 7.17, 3.67]]}}, "density": {"method": "The volume that VASP's r²SCAN+rVV10 gave after the learned potential's quench.", "known_error": "It was 4% from the measured density (root mean square) in 45 oxide glasses and dense films.", "g_per_cm3": 3.19}, "thermal_conductivity": {"method": "Calculated by the harmonic theory of Allen and Feldman, in r²SCAN+rVV10 without spin, by our plane-wave PAW DFT code. That relaxed the cell's atoms again at its volume, to 0.003 eV/Å, and found its force constants by perturbation theory, at 500 eV and Γ. They were interpolated to 4×4×4 wavevectors, with the long-ranged forces of the Born charges. A mode's diffusivity sums its couplings to the others by the heat flux, and we gave that sum's delta function a Gaussian's standard deviation of 1.3 meV, which is four spacings of the lower half of the modes. The modes have Bose–Einstein statistics, and the structure is frozen at every temperature. Anharmonicity, the long free paths of sound waves, any electrons' heat and a film's interfaces are left out.", "known_error": "It usually reads low, and it failed its check on films. For about 55 bulk oxide glasses at room temperature, it gave a median 0.8 of the measured value, and 0.65 to 1.1 for eight in ten. About a quarter of those were measured as diffusivities, which we multiplied by our own heat capacities. For 19 oxide and nitride films the median was 0.8 too, but that range was 0.5 to 1.6, and it predicted the changes between one laboratory's films no better than assuming none. In–Zn and In–Ga–Zn oxides read 0.45 to 0.75, and no oxide of Hf or Zr could be checked. Other temperatures are nearly unchecked, and the cold values can be much lower still, as Si₃N₄'s was at 100 K.", "cautions": ["Some of these results are doubtful; see the notes after them."], "at_300_k_w_per_m_k": 1.03, "along_x_y_and_z_at_300_k_w_per_m_k": [1.02, 0.998, 1.07], "by_temperature_w_per_m_k": {"100 K": 0.511, "150 K": 0.708, "200 K": 0.849, "250 K": 0.953, "300 K": 1.03, "400 K": 1.14, "500 K": 1.2, "600 K": 1.25}, "notes_on_the_results": {"cautions": ["In this cell, some interpolated modes away from Γ are imaginary, and are left out."]}}, "dielectric_response": {"method": "Perturbation theory in r²SCAN+rVV10 by our DFT code, on a shifted 2×2×2 mesh, with the ions' part from the harmonic modes at Γ. One soft mode can dominate that part in a cell.", "known_error": "These weren't themselves checked against measurements. In 356 oxide cells both constants were a median 2% above those of a method in VASP, whose static constant erred by about 25% against measured oxides. That one was 1.6 to 1.8 times too high for five of nine films with much La or Zr, and only 0.4 to 0.6 of the four highest measured constants, those of Nb₂O₅, SrTa₂O₆, LaLuO₃ and a bismuth borate.", "electronic_dielectric_constant": 3.91, "static_dielectric_constant": 14.4, "mean_born_charges_e": {"O": -2.21, "Si": 3.81, "Ti": 4.8}}, "run_times": ["r²SCAN+rVV10 relaxation, perturbation theory with a field and Allen–Feldman sums in our DFT code (102 atoms): 590 s on 16 vCPUs (AMD EPYC)."]}